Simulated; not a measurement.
{"formula": "CsBiIn2Cl6", "space_group": "R3", "property": "band gap", "method": {"name": "HSE06, without phonons or spin–orbit coupling, but for the values that name the coupling", "program": "dft", "known_error": "In our tests on 56 compounds of Tl, Pb or Bi, HSE06 without spin–orbit coupling missed the measured gap by 0.5 eV on average, and was usually too wide."}, "notes": ["HSE06's band edges were sought on its k-mesh, at points where the ground state's bands lie at or near their edges, and where its own levels pointed to a narrower gap. So a place that symmetry doesn't fix is usually taken from those bands, and is only rough.", "The change that spin–orbit coupling makes to the gap is from HSE06 made self-consistent with it.", "In our tests on 16 gaps under 4 eV, HSE06 with the coupling was 0.2 eV narrower than measured on average, and it can be 1 eV narrower in an ionic crystal.", "Coordinates of k are in the reciprocal axes of the conventional cell."], "caution": "The crystal's structure or ground state is in some doubt; see the notes after the results.", "structure": {"cell": {"a": 8.128, "c": 17.613}, "sites": [["Cs", "3a", 0, 0, 0], ["Bi", "3a", 0, 0, 0.4598], ["In", "3a", 0, 0, 0.2336], ["In", "3a", 0, 0, 0.7559], ["Cl", "9b", 0.0567, 0.3185, 0.5337], ["Cl", "9b", 0.0313, 0.7676, 0.3557]], "relaxed_in": "r²SCAN+rVV10", "starting_structure": "a calculated one from the Alexandria database"}, "values": {"band_gap_eV": 3.5, "gap_type": "indirect, but nearly direct", "valence_top_at": "near k = (0, 0, 0.83)", "conduction_bottom_at": "zone-boundary point k = (0, 0, 1.5)", "least_direct_gap_eV": 3.52, "least_direct_gap_at": "zone-boundary point k = (0, 0, 1.5)", "band_gap_with_spin_orbit_eV": 2.73, "gap_type_with_spin_orbit": "indirect", "least_direct_gap_with_spin_orbit_eV": 2.76}, "ground_state": {"method": "r²SCAN+rVV10", "program": "dft", "energy_above_hull_meV_per_atom": 160, "band_gap_eV": 2.99, "band_gap_with_spin_orbit_eV": 2.26, "magnetic_order": "none"}, "notes_on_the_results": {"notes": ["At their nearest, the two edges' k-points lie 0.24 Å⁻¹ apart.", "The remaining notes are on the crystal's structure and ground state.", "The crystal's relaxation moved far from the starting structure."]}, "run_times": {"this_property": ["HSE06 single point with band energies, 2 runs (10 atoms, bands at 4 k-points): 14 s (3×3×3 k-mesh) and 30 s (16 k-points) on 16 vCPUs.", "HSE06+SOC single point with band energies (10 atoms, 16 k-points, bands at 4 k-points): 4.3 min on 16 vCPUs (Intel Xeon).", "Together these used 80 vCPU-minutes."]}}